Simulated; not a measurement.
{"material": "Cmcm VB(111) on Pmmn Cu₃Al(100)", "family": "joints between two conductors", "design": {"substrate": "Cu3Al", "film": "VB", "fit": 1}, "method": "One abrupt interface between two stoichiometric slabs in vacuum, at 0 K, with the film strained to the substrate. Indices are on the axes of each space group's standard setting. Each crystal was relaxed beforehand in r²SCAN+rVV10 in VASP. The learned potential PET-MAD ranked its faces and endings, and with D3 chose the arrangement, and but for magnetic metals and some other magnets set the film's thinning and inner displacements and each slab's far face, which DFT holds as they are. r²SCAN+rVV10 in our DFT code (PAW, 480 eV, dipole correction) relaxed up to 6 Å on each side of the interface, and the same atoms of each slab alone, for up to three pairs of endings. The values are those of the pair with the highest work of separation less the cost of its two cuts, which is the potential's less what the bare slabs gain in DFT.", "check_against_measurements": {"summary": "The works were compared with published values for 30 pairs. The 6 pairs of solid elements, whose values rest on estimated surface energies, were 0.27 J/m² off (root mean square), but the 24 of a metal on a carbide, nitride or boride, mostly measured as liquid drops and then raised by 28% (the median by which the solid metals' calculated surface energies exceed their liquids' measured surface tensions), were 1.3 J/m² too high on average, and their differences hardly beat predicting none (1.15 against 1.26 J/m²). The work functions of 41 faces, nearly all of elements, were 0.31 eV off, and 0.11 eV too low on average. Works between other compounds, and the distance, are unchecked. About a fifth of the library was added after this comparison: most of its magnets, ordered alloys and semimetals, every crystal of over 24 atoms, and those with Pr, Nd or a noble gas.", "properties": {"work of separation": {"bar": "missed, with an error in a change of 1.18 J/m², against a bar of 0.45 and 1.44 for predicting no change", "least_change_taken_as_resolved": "1.45 J/m²"}, "contact potential": {"bar": "missed, with an error in a change of 0.41 eV, against a bar of 0.30 and 0.82 for predicting no change", "least_change_taken_as_resolved": "0.45 eV"}}}, "warnings": ["Nothing tests how far the two crystals would react in time, or whether this interface could be grown. Other faces, endings or oxygen contents can give very different values."], "substrate": {"formula": "Cu3Al", "space_group": "Pmmn", "lattice_lengths_A": [4.175, 5.096, 4.498], "face": "(100)", "cells_in_the_ending": 1, "outer_planes_before_relaxing": "Cu₃Al, Cu₃Al at 2.1 Å", "on_the_relaxed_bare_face": "each element's outermost atom lies at a depth of 0.0 Å for Al and 0.1 Å for Cu", "bare_work_function_eV": 4.92}, "film": {"formula": "VB", "space_group": "Cmcm", "lattice_lengths_A": [3.031, 7.999, 2.955], "face": "(111)", "cells_in_the_ending": 1, "outer_planes_before_relaxing": "VB, VB at 0.7 Å, VB at 2.1 Å, VB at 2.7 Å", "on_the_relaxed_bare_face": "each element's outermost atom lies at a depth of 0.0 Å for B and 0.2 Å for V", "note": "The lattice lengths are the unstrained crystal's, and the bare levels the strained film's.", "bare_work_function_eV": 4.69}, "fit": "4 cells of VB(111) on 3 of Cu₃Al(100), with [11-2] along [010], in 68.8 Å² and 168 atoms; the film is strained by +0.3% and −2.1% in the plane and +0.4% along its normal", "values": {"work_of_separation_J_per_m2": 3.45, "shortest_distance_across_A": 2.04, "contact_potential_eV": -0.23}, "standard_errors": {}, "definitions": {"work_of_separation_J_per_m2": "The energy to part the interface into two relaxed slabs, with the film still strained.", "shortest_distance_across_A": "The shortest distance between an atom of the substrate and one of the film.", "contact_potential_eV": "The film's work function less the substrate's, on the bare faces that join."}, "search": ["the learned potential PET-MAD, with D3's dispersion, relaxed 32 placings, and has a work of separation of 4.03 J/m² for this one", "Cu₃Al ends, before relaxing and in one cell of its face, in Cu₃Al, Cu₃Al at 2.1 Å", "VB ends, before relaxing and in one cell of its face, in VB, VB at 0.7 Å, VB at 2.1 Å, VB at 2.7 Å"], "other_endings": [], "bonding": "shortest distance across 2.04 Å (B–Cu, the film's atom first); contacts within 1.17 times their covalent radii and 0.7 Å of both atoms' shortest: B–Cu 14.5 per nm² at 2.04–2.40 Å, B–Al 4.4 per nm² at 2.17–2.36 Å, V–Cu 20.4 per nm² at 2.40–2.90 Å, V–Al 10.2 per nm² at 2.66–2.95 Å", "structure": {"cell_A": [[0.0, 5.096, 0.0], [-13.495, 0.0, 0.0], [0.0, 0.0, 38.4]], "symbols": "Cu Cu Cu Al Cu Cu Cu Al Cu Cu Cu Al Cu Cu Cu Al Cu Cu Cu Al Cu Cu Cu Al Cu Cu Cu Al Cu Cu Cu Al Cu Cu Cu Al Cu Cu Cu Al Cu Cu Cu Al Cu Cu Cu Al Cu Cu Cu Al Cu Cu Cu Al Cu Cu Cu Al Cu Cu Cu Al Cu Cu Cu Al Cu Cu Cu Al B V V B B V V B B V V B B V V B B V V B B V V B B V V B B V V B B V V B B V V B B V V B B V V B B V V B B V V B B V V B B V V B B V V B B V V B B V V B B V V B B V V B B V V B B V V B B V V B", "substrate_atoms": 72, "positions_from_the_learned_potential_A": [[-5.24, 5.09, 7.68], [-7.49, 3.82, 7.68], [-7.49, 1.27, 7.68], [-5.24, 2.55, 7.59], [-8.28, 2.55, 9.76], [-6.02, 3.81, 9.76], [-6.02, 1.28, 9.76], [-8.26, 5.1, 9.75], [-5.25, 5.1, 11.82], [-7.49, 3.82, 11.83], [-7.49, 1.27, 11.83], [-5.25, 2.55, 11.83], [-8.27, 2.53, 13.9], [-6.01, 3.74, 13.89], [-6.05, 1.18, 13.87], [-8.29, 0.01, 13.89], [-5.21, 4.87, 16.0], [-7.56, 3.88, 15.87], [-7.51, 1.32, 16.03], [-5.14, 2.25, 15.82], [-8.2, 2.17, 18.42], [-6.17, 3.23, 17.67], [-6.26, 0.67, 18.04], [-8.43, 4.66, 18.04], [-0.75, 5.09, 7.68], [-2.99, 3.82, 7.68], [-2.99, 1.27, 7.68], [-0.74, 2.55, 7.59], [-3.78, 2.55, 9.76], [-1.52, 3.81, 9.76], [-1.52, 1.28, 9.76], [-3.76, 5.1, 9.75], [-0.75, 5.1, 11.82], [-2.99, 3.82, 11.83], [-2.99, 1.27, 11.83], [-0.76, 2.55, 11.83], [-3.72, 2.54, 13.88], [-1.54, 3.83, 13.9], [-1.53, 1.29, 13.92], [-3.75, 5.08, 13.98], [-0.73, 5.06, 15.88], [-3.01, 3.61, 16.14], [-2.9, 1.05, 16.2], [-0.76, 2.54, 16.02], [-4.04, 2.06, 18.1], [-1.7, 4.47, 18.09], [-1.43, 1.97, 18.4], [-4.14, 4.58, 18.4], [-9.74, 5.09, 7.68], [-11.99, 3.82, 7.68], [-11.99, 1.27, 7.68], [-9.74, 2.55, 7.59], [-12.77, 2.55, 9.76], [-10.52, 3.81, 9.76], [-10.52, 1.28, 9.76], [-12.76, 5.1, 9.75], [-9.75, 5.1, 11.82], [-11.99, 3.82, 11.83], [-11.99, 1.27, 11.83], [-9.75, 2.55, 11.83], [-12.78, 2.61, 13.9], [-10.51, 3.86, 13.92], [-10.51, 1.32, 13.9], [-12.74, 0.05, 13.87], [-9.79, 0.13, 16.05], [-11.95, 3.95, 15.97], [-11.98, 1.39, 15.9], [-9.72, 2.69, 16.04], [-12.68, 2.74, 17.91], [-10.8, 4.28, 18.44], [-10.63, 1.62, 18.01], [-12.94, 0.26, 17.94], [-10.91, 2.64, 30.81], [-12.21, 4.34, 30.6], [-12.93, 1.75, 30.21], [-0.72, 3.55, 30.2], [-13.0, 3.47, 28.8], [-10.9, 2.7, 28.62], [-1.5, 2.65, 28.22], [-12.92, 1.88, 28.03], [-11.67, 1.81, 26.75], [-12.97, 3.59, 26.58], [-0.18, 0.98, 26.16], [-1.48, 2.76, 25.99], [-0.23, 2.7, 24.71], [-11.65, 1.92, 24.53], [-12.36, 4.42, 24.11], [-0.16, 1.1, 23.94], [-12.41, 1.03, 22.64], [-0.21, 2.8, 22.47], [-11.04, 2.75, 22.06], [-12.34, 4.53, 21.89], [-0.98, 1.9, 20.56], [-12.36, 1.13, 20.4], [-13.13, 3.66, 20.07], [-11.04, 2.77, 19.87], [-4.16, 2.64, 30.81], [-5.47, 4.34, 30.6], [-6.18, 1.75, 30.21], [-7.47, 3.55, 30.2], [-6.25, 3.47, 28.8], [-4.16, 2.7, 28.62], [-8.25, 2.65, 28.22], [-6.17, 1.88, 28.03], [-4.92, 1.81, 26.75], [-6.22, 3.59, 26.58], [-6.93, 0.98, 26.16], [-8.23, 2.76, 25.99], [-6.98, 2.7, 24.71], [-4.9, 1.92, 24.54], [-5.62, 4.42, 24.12], [-6.91, 1.1, 23.95], [-5.66, 1.04, 22.67], [-6.95, 2.82, 22.48], [-4.3, 2.76, 22.1], [-5.59, 4.54, 21.91], [-7.71, 1.93, 20.58], [-5.59, 1.15, 20.47], [-6.36, 3.66, 20.04], [-4.3, 2.83, 19.96], [-0.79, 0.09, 30.81], [-2.09, 1.79, 30.6], [-2.81, 4.3, 30.21], [-4.1, 1.0, 30.2], [-2.88, 0.92, 28.8], [-0.78, 0.15, 28.62], [-4.87, 0.1, 28.22], [-2.8, 4.43, 28.03], [-1.55, 4.36, 26.75], [-2.84, 1.04, 26.58], [-3.56, 3.53, 26.16], [-4.85, 0.22, 25.99], [-3.61, 0.15, 24.71], [-1.53, 4.47, 24.54], [-2.23, 1.87, 24.12], [-3.53, 3.65, 23.96], [-2.28, 3.58, 22.67], [-3.58, 0.26, 22.5], [-0.92, 0.21, 22.05], [-2.21, 1.98, 21.92], [-4.36, 4.44, 20.62], [-2.29, 3.67, 20.46], [-2.97, 1.05, 20.17], [-0.92, 0.29, 19.84], [-7.54, 0.09, 30.81], [-8.84, 1.79, 30.6], [-9.56, 4.3, 30.21], [-10.84, 1.0, 30.2], [-9.62, 0.92, 28.8], [-7.53, 0.15, 28.62], [-11.62, 0.1, 28.22], [-9.54, 4.43, 28.03], [-8.3, 4.36, 26.75], [-9.59, 1.04, 26.58], [-10.3, 3.53, 26.16], [-11.6, 0.22, 25.99], [-10.35, 0.15, 24.71], [-8.28, 4.47, 24.54], [-8.99, 1.87, 24.12], [-10.29, 3.65, 23.95], [-9.03, 3.59, 22.67], [-10.33, 0.26, 22.48], [-7.66, 0.22, 22.07], [-8.95, 1.99, 21.92], [-11.1, 4.42, 20.58], [-9.01, 3.68, 20.48], [-9.69, 1.03, 20.16], [-7.61, 0.35, 19.89]], "relaxed_positions_A": [[-5.24, 5.09, 7.68], [-7.49, 3.82, 7.68], [-7.49, 1.27, 7.68], [-5.24, 2.55, 7.59], [-8.28, 2.55, 9.76], [-6.02, 3.81, 9.76], [-6.02, 1.28, 9.76], [-8.26, 5.1, 9.75], [-5.25, 5.1, 11.82], [-7.49, 3.82, 11.83], [-7.49, 1.27, 11.83], [-5.25, 2.55, 11.83], [-8.27, 2.54, 13.92], [-6.02, 3.73, 13.92], [-6.06, 1.16, 13.88], [-8.31, 0.03, 13.9], [-5.19, 4.85, 16.03], [-7.53, 3.96, 15.88], [-7.49, 1.38, 16.07], [-5.1, 2.22, 15.82], [-8.21, 2.17, 18.46], [-6.18, 3.21, 17.67], [-6.28, 0.65, 18.07], [-8.46, 4.66, 18.06], [-0.75, 5.09, 7.68], [-2.99, 3.82, 7.68], [-2.99, 1.27, 7.68], [-0.74, 2.55, 7.59], [-3.78, 2.55, 9.76], [-1.52, 3.81, 9.76], [-1.52, 1.28, 9.76], [-3.76, 5.1, 9.75], [-0.75, 5.1, 11.82], [-2.99, 3.82, 11.83], [-2.99, 1.27, 11.83], [-0.76, 2.55, 11.83], [-3.73, 2.54, 13.86], [-1.55, 3.83, 13.91], [-1.56, 1.3, 13.93], [-3.76, 5.09, 14.0], [-0.71, 5.02, 15.89], [-3.0, 3.57, 16.15], [-2.87, 0.98, 16.28], [-0.77, 2.49, 16.02], [-4.07, 2.04, 18.12], [-1.69, 4.48, 18.11], [-1.46, 1.99, 18.42], [-4.15, 4.56, 18.41], [-9.74, 5.09, 7.68], [-11.99, 3.82, 7.68], [-11.99, 1.27, 7.68], [-9.74, 2.55, 7.59], [-12.77, 2.55, 9.76], [-10.52, 3.81, 9.76], [-10.52, 1.28, 9.76], [-12.76, 5.1, 9.75], [-9.75, 5.1, 11.82], [-11.99, 3.82, 11.83], [-11.99, 1.27, 11.83], [-9.75, 2.55, 11.83], [-12.79, 2.63, 13.91], [-10.53, 3.87, 13.9], [-10.52, 1.33, 13.91], [-12.77, 0.07, 13.89], [-9.76, 0.2, 16.08], [-11.9, 4.0, 15.97], [-11.96, 1.43, 15.91], [-9.7, 2.76, 16.04], [-12.74, 2.83, 17.87], [-10.84, 4.31, 18.48], [-10.66, 1.69, 18.04], [-12.95, 0.34, 17.94], [-10.9, 2.61, 30.87], [-12.2, 4.31, 30.66], [-12.92, 1.72, 30.27], [-0.71, 3.52, 30.26], [-12.99, 3.44, 28.86], [-10.89, 2.67, 28.68], [-1.49, 2.62, 28.28], [-12.91, 1.85, 28.1], [-11.66, 1.78, 26.81], [-12.96, 3.56, 26.64], [-0.17, 0.96, 26.23], [-1.47, 2.73, 26.06], [-0.22, 2.67, 24.77], [-11.64, 1.9, 24.59], [-12.36, 4.4, 24.17], [-0.15, 1.08, 24.0], [-12.41, 1.01, 22.7], [-0.21, 2.79, 22.53], [-11.04, 2.73, 22.12], [-12.33, 4.51, 21.94], [-0.98, 1.9, 20.6], [-12.37, 1.12, 20.48], [-13.13, 3.64, 20.1], [-11.05, 2.77, 19.91], [-4.15, 2.61, 30.87], [-5.46, 4.31, 30.66], [-6.18, 1.72, 30.27], [-7.46, 3.52, 30.26], [-6.24, 3.44, 28.86], [-4.15, 2.67, 28.68], [-8.24, 2.62, 28.28], [-6.16, 1.85, 28.1], [-4.91, 1.78, 26.81], [-6.21, 3.56, 26.64], [-6.92, 0.96, 26.23], [-8.22, 2.73, 26.06], [-6.97, 2.67, 24.77], [-4.89, 1.9, 24.6], [-5.61, 4.39, 24.18], [-6.9, 1.08, 24.0], [-5.66, 1.01, 22.72], [-6.95, 2.8, 22.54], [-4.3, 2.74, 22.16], [-5.59, 4.52, 21.96], [-7.71, 1.92, 20.63], [-5.6, 1.12, 20.53], [-6.36, 3.64, 20.07], [-4.29, 2.81, 19.99], [-0.78, 0.06, 30.87], [-2.08, 1.76, 30.66], [-2.8, 4.27, 30.27], [-4.09, 0.97, 30.26], [-2.87, 0.89, 28.86], [-0.77, 0.12, 28.68], [-4.86, 0.07, 28.28], [-2.79, 4.4, 28.1], [-1.54, 4.33, 26.81], [-2.83, 1.01, 26.64], [-3.55, 3.5, 26.23], [-4.84, 0.19, 26.06], [-3.6, 0.12, 24.77], [-1.52, 4.45, 24.59], [-2.23, 1.85, 24.18], [-3.52, 3.62, 24.01], [-2.28, 3.56, 22.72], [-3.58, 0.23, 22.55], [-0.91, 0.19, 22.11], [-2.21, 1.96, 21.97], [-4.36, 4.42, 20.65], [-2.29, 3.66, 20.52], [-2.99, 1.04, 20.2], [-0.93, 0.29, 19.87], [-7.53, 0.06, 30.87], [-8.83, 1.76, 30.66], [-9.55, 4.27, 30.27], [-10.84, 0.97, 30.26], [-9.61, 0.89, 28.86], [-7.52, 0.12, 28.68], [-11.61, 0.07, 28.28], [-9.53, 4.4, 28.1], [-8.29, 4.33, 26.81], [-9.58, 1.01, 26.64], [-10.29, 3.5, 26.23], [-11.59, 0.19, 26.06], [-10.34, 0.12, 24.77], [-8.27, 4.45, 24.59], [-8.98, 1.85, 24.18], [-10.28, 3.62, 24.0], [-9.03, 3.56, 22.72], [-10.33, 0.24, 22.53], [-7.65, 0.2, 22.12], [-8.95, 1.98, 21.97], [-11.11, 4.41, 20.62], [-9.02, 3.68, 20.52], [-9.71, 1.02, 20.19], [-7.62, 0.34, 19.91]], "largest_force_eV_per_A": 0.025}, "run_times": ["structure search with the learned potential PET-MAD and D3 (168 atoms): 237 s on 16 vCPUs (AMD EPYC).", "r²SCAN+rVV10 relaxation of a slab in our DFT code, 3 runs (72 to 168 atoms): 108 to 1,348 s each on 16 vCPUs (Intel Xeon).", "r²SCAN+rVV10 single point of a slab in our DFT code (168 atoms): 338 s on 60 vCPUs (Intel Xeon).", "r²SCAN+rVV10 single point of a slab in our DFT code, 2 runs (72 to 96 atoms): 93 to 259 s each on 16 vCPUs (Intel Xeon)."]}